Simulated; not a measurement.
{"formula": "Ta5Sb", "space_group": "Cmmm", "property": "relaxed structure and formation energy", "method": {"name": "r²SCAN", "program": "dft", "known_error": "On alloys and other crystals with few anions or none in our tests, it missed measured formation enthalpies by 0.05 eV per atom and volumes by 1.5% on average. Its competing phases and elements may have used any of our builds. Put on one zero, their energies agreed within 0.13 meV per atom in nine of ten, but about one magnetic run in fifty ended in another state."}, "notes": ["A learned potential took the relaxation's first steps, and DFT finished it. No distortion of lower symmetry was looked for, except any that an order of spins or orbitals brings, so the crystal may be unstable against one.", "The values with spin–orbit coupling rest on a further run, with no atom moved. All the others leave it out.", "The hull is built from a list of measured and predicted phases of these elements, in the same method. Most of those were relaxed by a learned potential and then loosely by DFT, which in a few left the potential's cell as it was.", "In our tests the cohesive energies of 22 transition metals missed by 0.4 eV per atom on average, and a compound carries its elements' errors in proportion.", "The states at the Fermi level are averaged over about 0.1 eV.", "A label such as Ta1 counts that element's sites, in the structure's order.", "The formation energy is relative to bcc Ta and rhombohedral Sb.", "Our list of phases has no other structure of this formula, so none was compared."], "caution": "Some of these results are doubtful; see the notes after them.", "structure": {"cell": {"a": 4.585, "b": 13.615, "c": 3.537}, "sites": [["Ta", "2a", 0, 0, 0], ["Ta", "4i", 0, 0.3288, 0], ["Ta", "4j", 0, 0.1626, 0.5], ["Sb", "2c", 0.5, 0, 0.5]], "relaxed_in": "r²SCAN", "before_relaxation": {"source": "a calculated one from the Alexandria database", "space_group": "Cmmm", "cell": {"a": 4.609, "b": 13.72, "c": 3.54}, "sites": [["Ta", "2a", 0, 0, 0], ["Ta", "4i", 0, 0.3277, 0], ["Ta", "4j", 0, 0.1633, 0.5], ["Sb", "2c", 0.5, 0, 0.5]]}}, "values": {"formation_energy_eV_per_atom": -0.067, "energy_above_hull_meV_per_atom": 71, "cohesive_energy_eV_per_atom": 7.12, "band_gap_eV": 0.0, "states_at_fermi_level_per_eV_per_atom": 0.67, "unenhanced_sommerfeld_coefficient_mJ_per_K2_per_mol_of_atoms": 1.58, "density_g_per_cm3": 15.44, "volume_Å3_per_atom": 18.4, "magnetic_order": "none", "formation_energy_with_spin_orbit_eV_per_atom": -0.075, "band_gap_with_spin_orbit_eV": 0.0, "states_at_fermi_level_with_spin_orbit_per_eV_per_atom": 0.73, "dimensions_of_bonding": 3, "is_polar": false, "nearest_neighbours_Å": {"Ta–Ta": 2.83, "Ta–Sb": 2.9}, "neighbours": {"Ta1": "10 Ta (4 at 2.83, 4 at 3.27 and 2 at 3.54 Å) and 4 Sb at 2.90 Å", "Ta2": "12 Ta at 2.87 to 3.54 Å and 2 Sb at 2.93 Å", "Ta3": "12 Ta (8 at 2.83 to 2.90 and 4 at 3.30 to 3.54 Å) and 2 Sb at 3.19 Å", "Sb": "12 Ta (4 at 2.90, 4 at 2.93 and 4 at 3.19 Å)"}, "shortest_distances_of_other_pairs_Å": {"Sb–Sb": 3.54}, "lowest_mixture_of_other_formulas": [{"formula": "Ta7Sb", "space_group": "F4_132", "share_of_atoms": 0.667, "formation_energy_eV_per_atom": -0.125, "structure_is_from": "our own calculations"}, {"formula": "Ta3Sb", "space_group": "Pm-3n", "share_of_atoms": 0.333, "formation_energy_eV_per_atom": -0.164, "structure_is_from": "the Materials Project"}], "energy_above_that_mixture_meV_per_atom": 71}, "notes_on_the_results": {"notes": ["In a separate calculation of its elastic constants at 0 K, a strain lowered the structure's energy, so it came out mechanically unstable. These values are for it undistorted.", "The relaxed crystal is itself among the listed phases, one from Alexandria.", "No lower state came from starting with parallel or opposed spins."]}, "run_times": {"relaxation_and_ground_state": ["The learned potential PET-MAD, first guess at the structure, which DFT may not use (6 atoms): 16 s on 4 vCPUs (AMD EPYC).", "r²SCAN single point, 12 runs: from 6 s (6 atoms, 288 k-points, light settings) to 24 s (12 atoms, 144 k-points, spin-polarised, light settings) on 4 vCPUs, summing to 2.9 min.", "r²SCAN relaxation (6 atoms, 336 k-points, 6 steps): 10 s on 4 vCPUs (AMD EPYC).", "r²SCAN single point with band energies (6 atoms, 384 k-points, bands at 334 k-points): 14 s on 4 vCPUs (AMD EPYC 9R45).", "r²SCAN single point with density of states (6 atoms, 192 k-points, 1,536-point k-mesh for the density of states): 13 s on 4 vCPUs (AMD EPYC).", "r²SCAN+SOC single point with density of states (6 atoms, 192 k-points, 1,536-point k-mesh for the density of states): 67 s on 4 vCPUs (Intel Xeon Platinum 8488C).", "Together these used 20 vCPU-minutes."]}}